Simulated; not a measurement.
{"formula": "Na", "space_group": "Im-3m", "property": "the elastic constants, and the bulk, shear and Young's moduli", "method": {"name": "small strains, starting from the crystal as relaxed in revTPSS", "program": "VASP 6.6.1", "run_in": "revTPSS", "as_run": ["VASP left the PAW compensation charge out of the functional (LNOAUGXC), except in each run's rough start in PBEsol.", "VASP strained the relaxed crystal, in revTPSS."], "in_general": "The cell is strained slightly along each independent direction, its atoms are relaxed, and the elastic constants are read from the stresses, in the ground state's own method and magnetic order. The moduli are Hill's means for a dense polycrystal at 0 K. They say how a perfect crystal gives at first, and nothing of when it yields or breaks. Our DFT code, VASP or ABINIT gives the forces and stresses, and our own scripts fit the constants to them. Outside our DFT code they also relax the atoms, and they correct VASP's stress for its cutoff."}, "notes": ["VASP strained the relaxed crystal, in revTPSS."], "caution": "Some of these results are doubtful; see the notes after them.", "values": {"bulk_modulus_in_GPa": 7.5, "shear_modulus_in_GPa": 2.8, "Young's_modulus_in_GPa": 7.6}, "structure": {"cell": {"a": 4.213}, "sites": [["Na", "2a", 0, 0, 0]], "relaxed_in": "revTPSS", "starting_structure": "a measured one from the Crystallography Open Database"}, "notes_on_the_results": {"notes": ["Elastic constants in GPa (atoms relaxed under strains of about 2%): C₁₁ = 8.5, C₁₂ = 7.0, C₄₄ = 6.3.", "A polycrystal, by Hill's mean: bulk modulus 7.5 GPa, shear modulus 2.8 GPa, Young's modulus 7.6 GPa, Poisson's ratio 0.33. The crystal is so anisotropic that the mean is only a rough guide, since Reuss's and Voigt's bounds put the shear modulus between 1.6 and 4.1 GPa.", "VASP left the PAW compensation charge out of the functional (LNOAUGXC), except in each run's rough start in PBEsol. The crystal was first relaxed again with that setting, which made its volume 0.4% larger. This calculation doesn't test the error that LNOAUGXC itself brings.", "Each strained cell's stress is from a further run on its relaxed atoms, which was restarted until that stress changed by under 0.004 GPa."]}, "run_times": {"this_calculation": ["VASP, revTPSS single point for the elastic constants, 3 runs (1 atom): from 17 s (5×5×5 k-mesh, light settings) to 14 min (22×22×22 k-mesh, restarted until its stress was steady) on 4 vCPUs, summing to 25 min.", "The learned potential PET-OMat, finite-difference Hessian to precondition DFT's relaxation for the elastic constants, 4 runs (1 atom): 1 to 12 s each on 4 vCPUs, summing to 25 s.", "VASP, revTPSS relaxation for the elastic constants, 2 runs (1 atom, 3 steps): 98 s (11×11×11 k-mesh) and 1.7 min (15×15×15 k-mesh) on 4 vCPUs.", "VASP, revTPSS relaxation in a fixed cell for the elastic constants, 2 runs (1 atom, 22×22×22 k-mesh, 1 step): 4.4 to 5.8 min each on 4 vCPUs (AMD EPYC).", "Together these used 2.6 vCPU-hours."]}}